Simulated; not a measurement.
{"formula": "La2Pt3CuSi4", "space_group": "P-4m2", "property": "relaxed structure and formation energy", "method": {"name": "r²SCAN", "program": "dft", "known_error": "On alloys and other crystals with few anions or none in our tests, it missed measured formation enthalpies by 0.05 eV per atom and volumes by 1.5% on average. Its competing phases and elements may have used any of our builds. Put on one zero, their energies agreed within 0.13 meV per atom in nine of ten, but about one magnetic run in fifty ended in another state."}, "notes": ["A learned potential took the relaxation's first steps, and DFT finished it. No distortion of lower symmetry was looked for, except any that an order of spins or orbitals brings, so the crystal may be unstable against one.", "The values with spin–orbit coupling rest on a further run, with no atom moved. All the others leave it out.", "The hull is built from a list of measured and predicted phases of these elements, in the same method. Most of those were relaxed by a learned potential and then loosely by DFT, which in a few left the potential's cell as it was.", "In our tests the cohesive energies of 22 transition metals missed by 0.4 eV per atom on average, and a compound carries its elements' errors in proportion.", "The states at the Fermi level are averaged over about 0.1 eV.", "A label such as Pt1 counts that element's sites, in the structure's order.", "The formation energy is relative to double hcp La, fcc Pt, fcc Cu and diamond Si.", "Our list of phases has no other structure of this formula, so none was compared."], "values": {"formation_energy_eV_per_atom": -1.061, "energy_above_hull_meV_per_atom": 0, "cohesive_energy_eV_per_atom": 5.81, "band_gap_eV": 0.0, "states_at_fermi_level_per_eV_per_atom": 0.4, "unenhanced_sommerfeld_coefficient_mJ_per_K2_per_mol_of_atoms": 0.93, "density_g_per_cm3": 9.55, "volume_Å3_per_atom": 18.07, "magnetic_order": "none", "formation_energy_with_spin_orbit_eV_per_atom": -1.056, "band_gap_with_spin_orbit_eV": 0.0, "states_at_fermi_level_with_spin_orbit_per_eV_per_atom": 0.41, "dimensions_of_bonding": 3, "is_polar": false, "nearest_neighbours_Å": {"Pt–Si": 2.44, "Cu–Si": 2.49, "La–Si": 3.25}, "neighbours": {"La": "8 Si (4 at 3.25 and 4 at 3.26 Å), 6 Pt (2 at 3.27 and 4 at 3.28 Å) and 2 Cu at 3.27 Å [1 more Si at 3.75 Å]", "Pt1": "4 Si at 2.49 Å, 4 Cu at 3.02 Å and 4 La at 3.27 Å", "Pt2": "5 Si (4 at 2.44 and 1 at 2.49 Å) and 4 La at 3.28 Å", "Cu": "4 Si at 2.49 Å, 4 Pt at 3.02 Å and 4 La at 3.27 Å", "Si1 and Si2": "4 Pt at 2.44 Å, 4 Si at 3.02 Å and 4 La at 3.26 Å", "Si3": "3 Pt at 2.49 Å, 2 Cu at 2.49 Å and 4 La at 3.25 Å [1 more La at 3.75 Å]"}, "shortest_distances_of_other_pairs_Å": {"Pt–Pt": 3.84}, "lowest_mixture_of_other_formulas": [{"formula": "LaPt2Si2", "space_group": "P4/nmm", "share_of_atoms": 0.75, "formation_energy_eV_per_atom": -1.189, "structure_is_from": "the Materials Project"}, {"formula": "LaCu2Si2", "space_group": "I4/mmm", "share_of_atoms": 0.25, "formation_energy_eV_per_atom": -0.615, "structure_is_from": "the Materials Project"}], "energy_above_that_mixture_meV_per_atom": -16}, "structure": {"cell": {"a": 4.272, "c": 9.897}, "sites": [["La", "2g", 0, 0.5, 0.2507], ["Pt", "1a", 0, 0, 0], ["Pt", "2g", 0, 0.5, 0.6199], ["Cu", "1b", 0.5, 0.5, 0], ["Si", "1c", 0.5, 0.5, 0.5], ["Si", "1d", 0, 0, 0.5], ["Si", "2g", 0, 0.5, 0.8714]], "relaxed_in": "r²SCAN", "before_relaxation": {"source": "a calculated one from the Alexandria database", "space_group": "P-4m2", "cell": {"a": 4.292, "c": 9.926}, "sites": [["La", "2g", 0, 0.5, 0.2501], ["Pt", "1a", 0, 0, 0], ["Pt", "2g", 0, 0.5, 0.62], ["Cu", "1b", 0.5, 0.5, 0], ["Si", "1c", 0.5, 0.5, 0.5], ["Si", "1d", 0, 0, 0.5], ["Si", "2g", 0, 0.5, 0.8702]]}}, "notes_on_the_results": {"notes": ["The relaxed crystal is itself among the listed phases, one from Alexandria.", "No lower state came from starting with parallel spins."]}, "run_times": {"relaxation_and_ground_state": ["The learned potential PET-MAD, first guess at the structure, which DFT may not use (10 atoms): 10 s on 4 vCPUs (Intel Xeon).", "r²SCAN single point, 5 runs (10 atoms): from 9 s (192 k-points, light settings) to 29 s (192 k-points, spin-polarised, light settings) on 4 vCPUs, summing to 87 s.", "r²SCAN relaxation (10 atoms, 216 k-points, 4 steps): 25 s on 4 vCPUs (Intel Xeon 6975P-C).", "r²SCAN single point with band energies (10 atoms, 256 k-points, bands at 126 k-points): 23 s on 4 vCPUs (AMD EPYC 9R45).", "r²SCAN single point with density of states (10 atoms, 147 k-points, 1,176-point k-mesh for the density of states): 24 s on 4 vCPUs (Intel Xeon 6975P-C).", "r²SCAN+SOC single point with density of states (10 atoms, 147 k-points, 1,176-point k-mesh for the density of states): 76 s on 4 vCPUs (Intel Xeon 6975P-C).", "Together these used 16 vCPU-minutes."]}}